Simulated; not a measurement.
{"formula": "Ba7ZnBi2O2", "space_group": "I4/mmm", "property": "magnetic ground state among collinear orders", "method": {"name": "r²SCAN+rVV10", "program": "dft", "known_error": "On metals with no moment on V to Ni or in an f shell in our tests, it told rightly whether a magnet has a net moment or is an antiferromagnet in 4 of 7, gave moments to 7 of 18 that have no magnetic order, and made weak magnets' moments several times too large. Its competing phases and elements may have used any of our builds. Put on one zero, their energies agreed within 0.13 meV per atom in nine of ten, but about one magnetic run in fifty ended in another state."}, "notes": ["The moments are spins alone, and a site's is that within a sphere whose radius is about 0.4 of its atom's shortest bond.", "A label such as Ba1 counts that element's sites, in the structure's order.", "The values with spin–orbit coupling rest on a further run, with no atom moved and the spins started along c. All the others leave it out.", "r²SCAN+rVV10 can give a metal moments that are too large, or that the real one lacks, and can choose the wrong order."], "caution": "Some of these results are doubtful; see the notes after them.", "structure": {"cell": {"a": 5.374, "c": 28.839}, "sites": [["Ba", "2a", 0, 0, 0], ["Ba", "4e", 0, 0, 0.1983], ["Ba", "8g", 0, 0.5, 0.0939], ["Zn", "2b", 0, 0, 0.5], ["Bi", "4e", 0, 0, 0.3215], ["O", "4e", 0, 0, 0.096]], "relaxed_in": "r²SCAN+rVV10", "starting_structure": "a calculated one from the Alexandria database"}, "values": {"magnetic_order": "ferromagnetic", "kind_of_order_is_decided_in_this_method": false, "net_moment_μB_per_formula_unit": 2.01, "magnetisation_T": 0.056, "site_moments_μB": {"Ba1": 0.07, "Ba3": 0.04, "Zn": 0.51}, "spin_polarisation_at_fermi_level_percent": -74, "with_spin_orbit": {"sizes_of_spin_moments_μB": {"Zn": 0.5}, "net_spin_moment_μB_per_formula_unit": 2.02}, "without_it_on_the_same_k_points": {"sizes_of_spin_moments_μB": {"Zn": 0.51}, "net_spin_moment_μB_per_formula_unit": 2.03}, "list_of_orders": [{"order": "spins opposed in none of the Zn–Zn pairs at 5.37 Å and all at 14.91 Å", "energy_meV_per_magnetic_atom": -1.5}, {"order": "parallel spins", "energy_meV_per_magnetic_atom": 0}, {"order": "spins opposed in 1/4 of the Zn–Zn pairs at 5.37 Å and 1/4 at 14.91 Å", "energy_meV_per_magnetic_atom": 21}, {"order": "spins opposed in half of the Zn–Zn pairs at 5.37 Å and half at 14.91 Å", "energy_meV_per_magnetic_atom": 24}, {"order": "spins opposed in all of the Zn–Zn pairs at 5.37 Å and half at 14.91 Å (0.3 μB on Zn)", "energy_meV_per_magnetic_atom": 46}]}, "ground_state": {"method": "r²SCAN+rVV10", "program": "dft", "energy_above_hull_meV_per_atom": 37}, "notes_on_the_results": {"notes": ["By their coarse meshes of k-points, the list's energies can be several meV off.", "The polarisation is averaged over about 0.1 eV, and is negative since it favours the minority spin.", "The magnetic order is undecided, since the lowest states are too close to rank with confidence. One of them has opposed spins and no net moment, and the values are for another.", "This is the lowest state found from six collinear starts. The list's distances and energies, per Zn, are from rougher runs with fewer k-points, on the structure relaxed from parallel spins. With the full k-points, and relaxed only where that promised a gain, the best other state lies 0.8 meV per Zn higher. Most of the moment lies outside the spheres of the atoms that count as magnetic, so these energies aren't couplings between those atoms' spins. The list leaves out the state without moments, which lies at +216.", "The ground state's bands, in r²SCAN+rVV10, touch or overlap only slightly, and that functional can close a real gap."]}}